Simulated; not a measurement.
{"formula": "Er3SiO4(SeO3)2F", "space_group": "Pnna", "property": "electric field gradients and quadrupole couplings", "method": {"name": "r²SCAN", "program": "our DFT code", "known_error": "In our tests on 74 crystals, 83 quadrupole couplings of various elements lay typically 10% from the measured ones, and within 25% four times in five, though small ones can be far off."}, "notes": ["The gradients are for atoms at rest. Vzz is the tensor's principal value of largest size. A coupling is the size of eQVzz/h, for the isotope's tabulated quadrupole moment Q (Stone, IAEA, INDC(NDS)-0833, 2021). A site's number counts its element's sites in the structure's order.", "Any hyperfine field from the 4f moments of Er is left out.", "The remaining notes are on the crystal's structure and ground state.", "Er is calculated as trivalent, with its 4f electrons held in the core, so their moment and levels are left out. Its PAW file is pslibrary's, regenerated with an added f projector that was set by agreement with VASP.", "The gap in r²SCAN is usually too narrow, but the 4f levels that are left out, above all Pr's and Tb's, can really lie inside a wide gap, and make the real one narrower still."], "structure": {"cell": {"a": 5.859, "b": 15.27, "c": 10.21}, "sites": [["Er", "4c", 0.25, 0, 0.126], ["Er", "8e", 0.0686, 0.1524, 0.3867], ["Si", "4c", 0.25, 0, 0.6428], ["Se", "8e", 0.0278, 0.175, 0.883], ["O", "8e", 0.0181, 0.087, 0.9858], ["O", "8e", 0.0227, 0.5267, 0.7739], ["O", "8e", 0.1214, 0.7454, 0.0339], ["O", "8e", 0.1841, 0.6387, 0.2823], ["O", "8e", 0.23, 0.0888, 0.5537], ["F", "4d", 0.941, 0.25, 0.25]], "relaxed_in": "r²SCAN", "starting_structure": "a calculated one from the Materials Project"}, "values": {"sites": {"Er1": {"Vzz_1e21_V_per_m2": null}, "Er2": {"Vzz_1e21_V_per_m2": null}, "Si": {"Vzz_1e21_V_per_m2": -2.41, "asymmetry": 0.13}, "Se": {"Vzz_1e21_V_per_m2": -35.9, "asymmetry": 0.11}, "O1": {"Vzz_1e21_V_per_m2": 14.0, "asymmetry": 0.14, "Vzz_axis": "towards a neighbouring Se", "isotope": "17O", "quadrupole_coupling_size_MHz": 8.68, "highest_NQR_line_MHz": 2.59}, "O2": {"Vzz_1e21_V_per_m2": 4.48, "asymmetry": 0.28, "Vzz_axis": "towards a neighbouring Si", "isotope": "17O", "quadrupole_coupling_size_MHz": 2.77, "highest_NQR_line_MHz": 0.82}, "O3": {"Vzz_1e21_V_per_m2": 13.3, "asymmetry": 0.14, "Vzz_axis": "towards a neighbouring Se", "isotope": "17O", "quadrupole_coupling_size_MHz": 8.22, "highest_NQR_line_MHz": 2.46}, "O4": {"Vzz_1e21_V_per_m2": 13.7, "asymmetry": 0.21, "Vzz_axis": "towards a neighbouring Se", "isotope": "17O", "quadrupole_coupling_size_MHz": 8.45, "highest_NQR_line_MHz": 2.51}, "O5": {"Vzz_1e21_V_per_m2": 4.17, "asymmetry": 0.03, "Vzz_axis": "towards a neighbouring Si", "isotope": "17O", "quadrupole_coupling_size_MHz": 2.58, "highest_NQR_line_MHz": 0.774}, "F": {"Vzz_1e21_V_per_m2": 3.58, "asymmetry": 0.35}}}, "ground_state": {"method": "r²SCAN", "program": "our DFT code", "energy_above_hull_meV_per_atom": 0, "magnetic_order_without_4f_moments": "none"}, "notes_on_the_results": {"notes": ["In 10²¹ V/m², Vzz comes out as −5.97 (asymmetry 0.37) at Er1 and −14.5 (asymmetry 0.22) at Er2. That isn't given as a value, since the 4f electrons are frozen as a round shell, which leaves out their own gradient.", "By Löwdin's projections, O1's p orbital along the axis of Vzz holds 1.40 electrons, and the two across it 1.78 each on average; O3's p orbital along the axis of Vzz holds 1.40 electrons, and the two across it 1.78 each on average; O4's p orbital along the axis of Vzz holds 1.41 electrons, and the two across it 1.78 each on average. These counts move charge from anions to cations, so they compare only between sites with like neighbours, and to about 0.03 electron. In our tests such counts followed large changes of a gradient, but not always those of about 10%."]}, "run_times": {"this_property": ["Our DFT code, r²SCAN single point with electric field gradients (68 atoms, 48 k-points): 84 s on 16 vCPUs (Intel Xeon).", "Our DFT code, r²SCAN single point (68 atoms, 48 k-points): 1.8 min on 16 vCPUs (Intel Xeon).", "Together these used 52 vCPU-minutes."]}}